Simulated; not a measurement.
{"formula": "NaLiY2F8", "space_group": "Cmcm", "property": "Seebeck coefficient against doping and temperature", "of": {"carriers": "electrons"}, "method": {"name": "Boltzmann equation at a constant relaxation time, on HSE06's bands with spin–orbit coupling, as our own script fitted them to its levels and r²SCAN's", "program": "The DFT code and BoltzTraP2 26.3.1", "known_error": "In our only tests with gaps over 1 eV in r²SCAN, on three oxides and TiCoSb, whose gaps reach 2.2 eV, it fell short of all 14 measured coefficients, typically by a third."}, "notes": ["BoltzTraP2 interpolated the bands from 67 k-points that symmetry leaves distinct, and misses further points near the edges by about 2 meV.", "Each mass is that of one parabolic band with as many electrons and the same conductivity or Seebeck coefficient.", "The values without an axis are for grains of all orientations side by side.", "While one sign of carrier conducts, the coefficient depends on how the relaxation time changes with energy, and not on its length. The second set of values has scattering in proportion to the density of states, which in doped crystals missed measurements by more, nearly always falling short, and sometimes had the wrong sign.", "The highest power factor is sought among the dopings of 10¹⁷ to 10²¹ per cm³ that give the coefficient the carriers' own sign, and leave the Fermi level within 0.5 eV of the gap.", "Doping only moves the Fermi level in the static crystal's bands, which is crude at 10²¹ per cm³. Phonon drag and polarons are left out, and whether the crystal can be so doped or so heated isn't calculated.", "The remaining notes are on the crystal's structure and ground state.", "The gap of a halide in r²SCAN is typically 25 to 35% too narrow, by our tests."], "caution": "Some of these results are doubtful; see the notes after them.", "structure": {"cell": {"a": 10.447, "b": 8.275, "c": 7.017}, "sites": [["Na", "4c", 0, 0.3388, 0.25], ["Li", "4a", 0, 0, 0], ["Y", "8g", 0.1864, 0.7358, 0.25], ["F", "4c", 0, 0.6067, 0.25], ["F", "4c", 0, 0.913, 0.25], ["F", "8g", 0.2175, 0.4712, 0.25], ["F", "16h", 0.1371, 0.1996, 0.0514]], "relaxed_in": "r²SCAN", "starting_structure": "a measured one from the Crystallography Open Database"}, "values": {"net_doping_per_cm3": [1e+18, 1e+19, 1e+20, 1e+21], "seebeck_coefficient_microvolt_per_K": {"300 K": [-433, -240, -84, null], "600 K": [-524, -328, -149, -33], "900 K": [-579, -382, -195, -54]}, "seebeck_coefficient_with_scattering_by_density_of_states_microvolt_per_K": {"300 K": [-385, -196, -53, null], "600 K": [-473, -278, -107, 3], "900 K": [-526, -330, -147, -4]}, "seebeck_coefficient_by_axis_microvolt_per_K": {"a": {"300 K": [-434, -240, -83, null], "600 K": [-524, -328, -149, -28], "900 K": [-579, -382, -195, -45]}, "b": {"300 K": [-432, -239, -84, null], "600 K": [-524, -328, -149, -44], "900 K": [-581, -384, -197, -73]}, "c": {"300 K": [-433, -240, -84, null], "600 K": [-524, -328, -148, -26], "900 K": [-578, -380, -192, -43]}}, "conductivity_over_relaxation_time_1e18_per_ohm_m_s": {"300 K": [0.044, 0.44, 4.2, null], "600 K": [0.042, 0.42, 4.1, 33], "900 K": [0.041, 0.4, 3.9, 30]}, "conductivity_over_relaxation_time_by_axis_1e18_per_ohm_m_s": {"a": {"300 K": [0.041, 0.41, 3.9, null], "600 K": [0.039, 0.39, 3.8, 31], "900 K": [0.038, 0.38, 3.7, 28]}, "b": {"300 K": [0.043, 0.43, 4.1, null], "600 K": [0.042, 0.41, 4.0, 34], "900 K": [0.04, 0.4, 3.9, 32]}, "c": {"300 K": [0.048, 0.48, 4.5, null], "600 K": [0.046, 0.46, 4.4, 34], "900 K": [0.044, 0.44, 4.3, 30]}}, "fermi_level_above_the_conduction_band_bottom_eV": {"300 K": [-0.06, 0.0, 0.12, null], "600 K": [-0.19, -0.06, 0.1, 0.5], "900 K": [-0.33, -0.15, 0.06, 0.46]}, "conductivity_mass_in_electron_masses": {"300 K": [0.64, 0.64, 0.68, null], "600 K": [0.67, 0.67, 0.69, 0.85], "900 K": [0.69, 0.7, 0.71, 0.94]}, "seebeck_mass_in_electron_masses": {"300 K": [0.63, 0.62, 0.63, null], "600 K": [0.63, 0.64, 0.65, 0.55], "900 K": [0.65, 0.65, 0.66, 0.61]}, "highest_power_factor_over_relaxation_time_1e10_W_per_m_K2_s": {"300 K": 3.2, "600 K": 9.2, "900 K": 16}, "doping_at_that_power_factor_per_cm3": {"300 K": 4e+19, "600 K": 1e+20, "900 K": 2e+20}, "seebeck_coefficient_at_that_power_factor_microvolt_per_K": {"300 K": -136, "600 K": -125, "900 K": -138}, "gap_of_these_bands_eV": 9.59}, "ground_state": {"method": "r²SCAN", "program": "dft", "energy_above_hull_meV_per_atom": 15, "magnetic_order": "none"}, "notes_on_the_results": {"notes": ["The bands are r²SCAN's, corrected by a fit to HSE06's own levels at 38 k-points. Near the edges the fit misses a point that is left out of it by about 3 meV, on average.", "The bands have a gap of 9.59 eV, against a gap of 8.22 eV in r²SCAN with spin–orbit coupling.", "Within 0.3 eV of their bottom, the conduction bands have minima at Γ (one valley).", "A null Seebeck coefficient at one doping is where the Fermi level would lie over 0.5 eV beyond the gap, which wasn't calculated."]}, "run_times": {"this_property": ["r²SCAN+SOC single point with band energies, 4 runs (24 atoms, 36 k-points): from 14 s (bands at 4 k-points) to 41 s (bands at 59 k-points) on 16 vCPUs (AMD EPYC), summing to 97 s.", "Gaussian-process model of a hybrid's correction to the bands, 3 runs: 2 s each on 4 vCPUs (AMD EPYC), summing to 6 s.", "HSE06+SOC single point with band energies, 5 runs (24 atoms, 3×3×3 k-mesh, bands at 6 k-points, light settings): 68 to 75 s each on 32 vCPUs (AMD EPYC), summing to 6.1 min.", "BoltzTraP2, band interpolation and Boltzmann transport (24 atoms, 30 bands, 67 irreducible k-points): 9 s on 4 vCPUs (AMD EPYC).", "BoltzTraP2, band interpolation and search for valleys (24 atoms, 30 bands, 67 irreducible k-points): 4 s on 4 vCPUs (AMD EPYC).", "Together these used 3.7 vCPU-hours."]}}